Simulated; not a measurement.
{"formula": "La3FeGaS7", "space_group": "P6_3", "property": "altermagnetism and spin splitting", "method": {"name": "r²SCAN", "program": "dft", "known_error": "Its classing of a given order agreed with a second analysis for all 137 antiferromagnets in our tests, and r²SCAN overstated the largest splitting by 40% in the one metal that we set against photoemission (Yang et al., arXiv:2405.12575)."}, "notes": ["These values belong to the calculated collinear order, which may well not be the real one, and another order would have others.", "A mean splitting is over a k-mesh with points where symmetry allows no splitting, which in our tests made it typically 5% too low, and can hide most of a small one.", "The search can miss an order that alternates from cell to cell, which would be no altermagnet. In our tests on 166 altermagnets that such a search had put below all other sorts of order, a missed one cut that lead by over 25% in a quarter of them, and lay below the altermagnet in two.", "The remaining notes are on the crystal's structure and ground state.", "r²SCAN can choose the wrong magnetic order, or give one to a crystal that really has none."], "caution": "Some of these results are doubtful; see the notes after them.", "structure": {"cell": {"a": 10.195, "c": 6.094}, "sites": [["La", "6c", 0.1425, 0.3737, 0], ["Fe", "2a", 0, 0, 0.2074], ["Ga", "2b", "1/3", "2/3", 0.5801], ["S", "2b", "1/3", "2/3", 0.2133], ["S", "6c", 0.0885, 0.2287, 0.4512], ["S", "6c", 0.0983, 0.5792, 0.7264]], "relaxed_in": "r²SCAN", "starting_structure": "a measured one from the Crystallography Open Database"}, "values": {"is_altermagnet": true, "largest_spin_moment_within_a_sphere_μB": 3.36, "wave_type": "d", "mean_splitting_in_the_top_1_eV_of_filled_states_eV": 0.012, "mean_splitting_in_the_bottom_1_eV_of_empty_states_eV": 0.006, "largest_splitting_in_those_filled_states_eV": 0.085, "is_clearly_below_other_sorts_of_order": false, "best_other_order_less_best_altermagnet_meV_per_magnetic_atom": 0.1}, "ground_state": {"method": "r²SCAN", "program": "dft", "energy_above_hull_meV_per_atom": 0, "magnetic_order": "antiferromagnetic", "kind_of_order_is_decided_in_this_method": false}, "notes_on_the_results": {"notes": ["In the calculated order, spins are opposed in all of the Fe–Fe pairs at 3.05 Å. The real crystal's pattern can be another.", "It is an altermagnet, of d-wave type. No translation or inversion takes one spin's atoms to the other's, but a twofold screw rotation does. So the two spins' bands are split, with a sign that changes across two surfaces through Γ. Of the orders that were searched, the best that isn't an altermagnet lies within 1 meV per Fe of it, which is too close to rank. That compares the best order of each sort on the structure and k-points of the search's rougher runs, and so leaves out what each gains by relaxing. Some planes of its magnetic atoms lie 8.8 Å apart, and with the spins reversed in every other period across those it would be no altermagnet. With no atom moved, that order lies within 1 meV per Fe of it, which is too close to rank. The energy that is given for the best other order counts that one too.", "The splittings leave out spin–orbit coupling, and are between each band and the same band of the other spin at its k-point. The largest splitting found in the top 1 eV of the filled states is 0.085 eV, between −0.99 and −0.91 eV from the valence top, at a point near k = (0.26, 0.14, 0.3). Bands are paired in order of energy, which understates a splitting where they cross. Here k is in the reciprocal axes of the conventional cell.", "The remaining notes are on the crystal's structure and ground state.", "The magnetic order is undecided, since the states that were compared may fill their orbitals differently.", "A distortion to a lower symmetry strains the crystal by up to 0.6% and shifts atoms by up to 0.04 Å, which is averaged out in the structure that is given.", "Without a U, the gap in r²SCAN of a compound with moments on an open d shell can be several times too narrow."]}, "run_times": {"this_property": ["r²SCAN single point, 2 runs (spin-polarised): 89 s (24 atoms, 48 k-points) and 1.8 min (48 atoms, 24 k-points) on 16 vCPUs (AMD EPYC)."]}}